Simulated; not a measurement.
{"formula": "La2AuSi", "space_group": "P2_1/m", "property": "relaxed structure and formation energy", "method": {"name": "r²SCAN", "program": "our DFT code", "known_error": "On alloys and other crystals with few anions or none in our tests, it missed measured formation enthalpies by 0.05 eV per atom and volumes by 1.5% on average. Its competing phases and elements may have used any of our builds. Put on one zero, their energies agreed within 0.13 meV per atom in nine of ten, but about one magnetic run in fifty ended in another state."}, "notes": ["A learned potential took the relaxation's first steps, and DFT finished it. No distortion of lower symmetry was looked for, except any that an order of spins or orbitals brings, so the crystal may be unstable against one.", "The values with spin–orbit coupling rest on a further run, with no atom moved. All the others leave it out. In our tests on six compounds, our DFT code and VASP differed by 0.01 eV per atom on average in the coupling's effect on the formation energy.", "The hull is built from a list of measured and predicted phases of these elements, in the same method. Most of those were relaxed by a learned potential and then loosely by DFT, which in a few left the potential's cell as it was.", "In our tests the cohesive energies of 22 transition metals missed by 0.4 eV per atom on average, and a compound carries its elements' errors in proportion.", "The states at the Fermi level are averaged over about 0.1 eV.", "A label such as La1 counts that element's sites, in the structure's order.", "The formation energy is relative to double hcp La, fcc Au and diamond Si."], "caution": "Some of these results are doubtful; see the notes after them.", "values": {"formation_energy_eV_per_atom": -0.796, "energy_above_hull_meV_per_atom": 58, "cohesive_energy_eV_per_atom": 4.78, "band_gap_eV": 0.0, "states_at_fermi_level_per_eV_per_atom": 1.09, "unenhanced_sommerfeld_coefficient_mJ_per_K2_per_mol_of_atoms": 2.56, "density_g_per_cm3": 7.64, "volume_Å3_per_atom": 27.34, "magnetic_order": "none", "kind_of_order_is_decided_in_this_method": false, "list_of_orders": [{"order": "parallel spins", "energy_meV_per_magnetic_atom": -1.0}, {"order": "no moments", "energy_meV_per_magnetic_atom": 0}], "formation_energy_with_spin_orbit_eV_per_atom": -0.815, "band_gap_with_spin_orbit_eV": 0.0, "states_at_fermi_level_with_spin_orbit_per_eV_per_atom": 1.07, "dimensions_of_bonding": 3, "is_polar": false, "nearest_neighbours_Å": {"Au–Si": 2.8, "La–Au": 3.16, "La–Si": 3.18}, "neighbours": {"La1": "4 Si (1 at 3.18, 2 at 3.19 and 1 at 3.30 Å), 3 Au (2 at 3.18 and 1 at 3.28 Å) and 6 La (2 at 3.87, 2 at 3.97 and 2 at 4.05 Å)", "La2": "4 Au (2 at 3.16, 1 at 3.26 and 1 at 3.30 Å), 3 Si (2 at 3.20 and 1 at 3.28 Å) and 6 La (2 at 3.82, 2 at 3.97 and 2 at 4.02 Å)", "Au": "2 Si at 2.80 Å (104° apart) and 7 La at 3.16 to 3.30 Å", "Si": "2 Au at 2.80 Å (104° apart) and 7 La at 3.18 to 3.30 Å"}, "lowest_mixture_of_other_formulas": [{"formula": "LaAu", "space_group": "Cmcm", "share_of_atoms": 0.5, "formation_energy_eV_per_atom": -0.9, "structure_is_from": "the Materials Project"}, {"formula": "LaSi", "space_group": "Cmcm", "share_of_atoms": 0.5, "formation_energy_eV_per_atom": -0.809, "structure_is_from": "the Materials Project"}], "energy_above_that_mixture_meV_per_atom": 58}, "structure": {"cell": {"a": 6.108, "b": 4.403, "c": 8.625, "beta": 109.47}, "sites": [["La", "2e", 0.205, 0.25, 0.4244], ["La", "2e", 0.7081, 0.25, 0.9336], ["Au", "2e", 0.1429, 0.25, 0.7876], ["Si", "2e", 0.6316, 0.25, 0.2918]], "relaxed_in": "r²SCAN", "before_relaxation": {"source": "a calculated one from the Alexandria database", "space_group": "P2_1/m", "cell": {"a": 6.136, "b": 4.416, "c": 8.554, "beta": 109.98}, "sites": [["La", "2e", 0.209, 0.25, 0.4229], ["La", "2e", 0.7086, 0.25, 0.9324], ["Au", "2e", 0.1451, 0.25, 0.785], ["Si", "2e", 0.6288, 0.25, 0.2919]]}}, "notes_on_the_results": {"notes": ["Another structure of this formula, one built by analogy with a form of Pm₂AuSi, in space group Fm-3m, lies 79 meV per atom above the crystal.", "The magnetic order is undecided, since the lowest states are too close to rank with confidence. One of them has a net moment of 0.4 μB per formula unit, and the values are for another.", "This is the lowest state found from eight collinear starts. The list's distances and energies, per La, are from rougher runs with fewer k-points, on the structure relaxed from parallel spins. The differences below zero are too small for those runs to tell, and the lowest had no final run."]}, "run_times": {"relaxation_and_ground_state": ["The learned potential PET-MAD, first guess at the structure, which DFT may not use (8 atoms): 10 s on 4 vCPUs (AMD EPYC).", "Our DFT code, r²SCAN single point, 10 runs (8 atoms): from 14 s (150 k-points, light settings) to 80 s (150 k-points, spin-polarised, light settings) on 4 vCPUs (Intel Xeon), summing to 6.6 min.", "Our DFT code, r²SCAN single point, 3 runs: from 6 s (8 atoms, 384 k-points) to 37 s (16 atoms, 84 k-points, spin-polarised, light settings) on 16 vCPUs, summing to 67 s.", "Our DFT code, r²SCAN relaxation, 2 runs (8 atoms, 180 k-points, spin-polarised, 6 steps): 16 to 45 s each on 16 vCPUs.", "Our DFT code, r²SCAN single point with band energies (8 atoms, 240 k-points, bands at 306 k-points): 20 s on 16 vCPUs (Intel Xeon).", "Our DFT code, r²SCAN single point with density of states (8 atoms, 96 k-points, 768-point k-mesh for the density of states): 15 s on 16 vCPUs (Intel Xeon).", "Our DFT code, r²SCAN+SOC single point with density of states (8 atoms, 96 k-points, 768-point k-mesh for the density of states): 25 s on 16 vCPUs (AMD EPYC).", "Together these used 77 vCPU-minutes."]}}